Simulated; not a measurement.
{"molecule": "MoF2(OH)", "what": "How difluoro(hydroxo)molybdenum ionises, takes up an electron and breaks into ions, in the gas", "formula": "HF2MoO", "ligands": {"OH": "hydroxo"}, "about": "Each species is calculated as one molecule in vacuum, in its lowest form found. Molecules are chosen to fill series, and some have never been made.", "series": ["The ions of MF2(OH), in the gas", "The ions of Mo(OH)X2, in the gas", "The ions of MoF2X, in the gas", "The ions of MoFₙ(OH), in the gas", "The ions of MoF₃₋ₙ(OH)ₙ, in the gas", "Ions by the loss of F from MF2(OH), in the gas", "Ions by the loss of X from Mo(OH)X2, in the gas", "Ions by the loss of F from MoF2X, in the gas", "Ions by the loss of F from MoFₙ(OH), in the gas", "Ions by the loss of OH from MF2(OH), in the gas", "Ions by the loss of OH from Mo(OH)X2, in the gas", "Ions by the loss of X from MoF2X, in the gas", "Ions by the loss of OH from MoFₙ(OH), in the gas"], "method": {"program": "PySCF 2.15.1, with density fitting. Our own code converges most of its orbitals, by direct minimisation, moves the atoms, and does some of its sums in a faster order.", "structures": "Relaxed in ωB97X-D3(BJ) and def2-TZVP (def2-SVP on C and H past 12 atoms), with core potentials beyond Kr, and with diffuse s and p functions for an anion. Differences of its forces gave the harmonic vibrations. Hirshfeld's charges and spins rest on spherical, spin-restricted Hartree–Fock atoms in their ground configurations, with fractional fillings.", "search": "A neutral's shapes, conformers and spins were searched with the learned potential OrbMol-v2, and then with DFT. Each ion was relaxed in its likely spins, first in def2-SVP, from the neutral's structure, from forms that the potential proposed and, with up to 8 atoms, from stretched and bent ones. It's the lowest form that any start reached, even if its bonds changed. Other isomers weren't searched for, and may lie lower.", "energies": "Differences of single points on those structures, with all electrons and scalar relativity (X2C), in x2c-TZVPPall with diffuse s, p and d functions (on H, x2c-TZVPall with a diffuse s). Each electronic state is the lowest found in ωB97X-D3(BJ), and the other methods start from it. Open shells are unrestricted, and so is a singlet where that was found to lower it. The main method is ωB97M-V, whose VV10 term is added after convergence, and B2GP-PLYP is a double hybrid. Each species has the spin that is lowest in ωB97M-V, unless all three other functionals put another lower. PBE0, and r²SCAN more so, tend to spread a hole or an extra electron too widely, which makes such ions too stable. An anion counts only if it holds its electron, in ωB97M-V and at its own structure, since the energy of one that doesn't depends on the basis.", "CCSD(T)": "On BHandHLYP's determinant of the same state, in x2c-QZVPPall with diffuse s to f functions (on H, x2c-TZVPPall with diffuse s and p). The empty orbitals are cut to the natural ones with fillings over about 10⁻⁴, and MP2 adds the rest. The valence is correlated, with the outer core of groups 1 to 12 and the filled d shell of groups 13 and 14. It isn't extrapolated to a complete basis.", "shared_terms": "Every method's value includes the same spin–orbit shift, from two-component X2C with Boettger's screening, in a split-valence basis, with 30% exact and 70% non-collinear Slater exchange, whose spin part is scaled where a transition metal's spin would otherwise change. In tests that scaling itself lowered a state by up to 0.14 eV (2% of an ionisation energy), and which states had it isn't recorded. The shift can also miss much of a degenerate level's lowering, which matters most in small radicals of heavy metals. Adiabatic values and thresholds are for 0 K, with the same unscaled zero-point energies. Vertical ones have none. An affinity is positive where the anion lies below the neutral.", "neutrals_whose_search_was_refined_in_PBE0-D3(BJ)_in_dft": ["MoF2", "OH"]}, "checks_against_measurements": ["On 24 measured vertical ionisation energies of transition metals' compounds (d⁰ and d¹⁰ halides and oxides, metallocenes and two carbonyls), ωB97M-V is off by a mean of 0.22 eV (2.3%), which passes the limit of 5% that was set beforehand, as do its trends. It had no case like this one, so this counts as unchecked.", "On 23 measured adiabatic ionisation energies of transition metals' compounds (small oxides, carbonyls, Cp compounds and three monofluorides), ωB97M-V is off by a mean of 0.22 eV (2.9%), which passes the limit of 5% that was set beforehand, as do its trends. It had no case like this one, so this counts as unchecked.", "On 36 measured adiabatic electron affinities of transition metals' compounds (mostly oxides and carbonyls, with only two halides), ωB97M-V is off by a mean of 0.20 eV (9.8%), which passes the limit of 12% that was set beforehand, as do its trends. It had no case like this one, so this counts as unchecked.", "On 14 measured vertical detachment energies (two thirds of them of metal halides' closed-shell anions), ωB97M-V is off by a mean of 0.13 eV (2.7%), but that is too few to judge. It gave no value for 1 more. Its mean signed error is -2.0%, and its largest is 0.22 eV. Its differences between related molecules are 17% off, and 5 of the 5 that are clearly not zero have the right sign. The other methods' mean errors are PBE0-D3(BJ) 11.1% on 14, r²SCAN-D4 15.0% on 14, B2GP-PLYP-D3(BJ) 5.4% on 14, CCSD(T) 1.2% on 14.", "On 16 measured thresholds of dissociative ionisation (of halomethanes, three hydrides and three carbonyls), ωB97M-V is off by a mean of 0.25 eV (2.1%), which passes the limit of 3% that was set beforehand, as do its trends. It had no case like this one, so this counts as unchecked.", "Vertical affinities and the other thresholds have no check of their own."], "check_of_the_search": "120 of these molecules, of up to 25 atoms, were drawn at random and calculated again from other starts, with twice the search. Of 63 main-group ones, 59 kept their ionisation energies and adiabatic affinity within 0.05 eV (about 0.5% of an ionisation energy), and in 1 a value changed by over 0.2 eV or only one search found the ion. Of 57 with a transition metal, 54 kept their ionisation energies and adiabatic affinity within 0.05 eV (about 0.5% of an ionisation energy), and in none a value changed by over 0.2 eV or only one search found the ion.", "check_in_a_second_code": "Psi4 1.11 repeated ωB97M-V's single points for 56 small molecules drawn at random, from its own first guess and with no search for the electronic state. Of 99 adiabatic ionisation energies and affinities, 88 agree within 0.02 eV (about 0.2% of an ionisation energy, or 1% of an affinity), and 9 differ by over 0.1 eV. In 8 of those Psi4's total energies are the higher, as they would be if it stopped in a higher state. The median difference is 0.3 meV. ", "doubts": ["Some of these results are doubtful; see the notes after them."], "ionisation": {"vertical_ionisation_energy": {"eV": {"ωB97M-V": 9.34, "PBE0-D3(BJ)": 9.34, "r²SCAN-D4": 9.06, "B2GP-PLYP-D3(BJ)": 9.23, "CCSD(T)": 9.3}, "agreement": "They agree on its sign, and span 0.28 eV (3% of ωB97M-V's).", "of_which_eV": {"spin–orbit": -0.02}}, "adiabatic_ionisation_energy": {"eV": {"ωB97M-V": 8.68, "PBE0-D3(BJ)": 8.68, "r²SCAN-D4": 8.51, "B2GP-PLYP-D3(BJ)": 8.62, "CCSD(T)": 8.69}, "agreement": "They agree on its sign, and span 0.18 eV (2% of ωB97M-V's).", "of_which_eV": {"zero-point": -0.01, "spin–orbit": -0.01}}, "the_ion's_relaxation_from_the_neutral's_structure_in_ωB97M-V_eV": -0.67, "the_orbital_that_is_emptied_in_ωB97M-V": {"percent_on": {"Mo 4d": 78, "F 2p": 18}, "rms_radius_Å": 1.2, "without_that_electron_it_is_a": "triplet"}}, "attachment": {"vertical_electron_affinity": {"eV": {"ωB97M-V": 0.83, "PBE0-D3(BJ)": 0.72, "r²SCAN-D4": 0.74, "B2GP-PLYP-D3(BJ)": 0.81, "CCSD(T)": 0.9}, "agreement": "They agree on its sign, and span 0.18 eV (22% of ωB97M-V's).", "of_which_eV": {"spin–orbit": 0.0}}, "adiabatic_electron_affinity": {"eV": {"ωB97M-V": 0.97, "PBE0-D3(BJ)": 0.83, "r²SCAN-D4": 0.87, "B2GP-PLYP-D3(BJ)": 0.96, "CCSD(T)": 1.04}, "agreement": "They agree on its sign, and span 0.21 eV (22% of ωB97M-V's).", "of_which_eV": {"zero-point": 0.02, "spin–orbit": 0.0}}, "anion's_vertical_detachment_energy": {"eV": {"ωB97M-V": 1.07, "PBE0-D3(BJ)": 0.95, "r²SCAN-D4": 0.95, "B2GP-PLYP-D3(BJ)": 1.06, "CCSD(T)": 1.13}, "agreement": "They agree on its sign, and span 0.18 eV (17% of ωB97M-V's).", "of_which_eV": {"spin–orbit": 0.0}}, "the_ion's_relaxation_from_the_neutral's_structure_in_ωB97M-V_eV": -0.12, "the_extra_electron's_orbital_in_the_relaxed_anion_in_ωB97M-V": {"percent_on": {"Mo 4d": 53, "Mo 5s": 43}, "rms_radius_Å": 2.0, "without_that_electron_it_is_a": "quartet"}}, "breaking": {"a_threshold_is": "The least energy that an electron has to bring, for two parts at rest in their lowest forms. An ion can appear later than that, since no barrier or rate of breaking is calculated, and attachment happens only at the molecule's resonances, which aren't calculated either. A negative threshold means that the step gives out energy. To break a bond into neutrals or an ion pair, an electron usually has to excite the molecule first, which can take several eV more than the energy given. Only the breaks that are listed were calculated, and another, such as one within a ligand or the loss of H2 or HX, may need less.", "breaks": [{"parts": [{"species": "MoF(OH)", "name": "fluoro(hydroxo)molybdenum", "spins": {"MoF(OH)": "quintet", "MoF(OH)⁺": "quartet", "MoF(OH)⁻": "sextet"}, "in_ωB97M-V_eV": {"adiabatic ionisation energy": 7.86, "adiabatic electron affinity": 0.87}}, {"species": "F", "name": "fluorine atom", "spins": {"F": "doublet", "F⁺": "triplet", "F⁻": "singlet"}, "in_ωB97M-V_eV": {"adiabatic ionisation energy": 17.43, "adiabatic electron affinity": 3.34}}], "thresholds": [{"bond dissociation energy at 0 K": "MoF2(OH) → MoF(OH) + F", "eV": {"ωB97M-V": 5.51, "PBE0-D3(BJ)": 5.39, "r²SCAN-D4": 5.54, "B2GP-PLYP-D3(BJ)": 5.49, "CCSD(T)": 5.47}, "agreement": "They agree on its sign, and span 0.15 eV (3% of ωB97M-V's).", "of_which_eV": {"zero-point": -0.07, "spin–orbit": 0.0}}, {"dissociative ionisation": "e⁻ + MoF2(OH) → MoF(OH)⁺ + F + 2 e⁻", "eV": {"ωB97M-V": 13.38, "PBE0-D3(BJ)": 13.29, "r²SCAN-D4": 13.36, "B2GP-PLYP-D3(BJ)": 13.29, "CCSD(T)": 13.31}, "agreement": "They agree on its sign, and span 0.09 eV (1% of ωB97M-V's).", "of_which_eV": {"zero-point": -0.06, "spin–orbit": -0.01}, "dissociation_energy_of_MoF2(OH)⁺_into_these_in_ωB97M-V_eV": 4.69}, {"dissociative ionisation": "e⁻ + MoF2(OH) → MoF(OH) + F⁺ + 2 e⁻", "eV": {"ωB97M-V": 22.94, "PBE0-D3(BJ)": 22.82, "r²SCAN-D4": 23.06, "B2GP-PLYP-D3(BJ)": 22.86, "CCSD(T)": 22.8}, "agreement": "They agree on its sign, and span 0.26 eV (1% of ωB97M-V's).", "of_which_eV": {"zero-point": -0.07, "spin–orbit": 0.0}, "dissociation_energy_of_MoF2(OH)⁺_into_these_in_ωB97M-V_eV": 14.26}, {"dissociative attachment": "e⁻ + MoF2(OH) → MoF(OH)⁻ + F", "eV": {"ωB97M-V": 4.64, "PBE0-D3(BJ)": 4.44, "r²SCAN-D4": 4.64, "B2GP-PLYP-D3(BJ)": 4.57, "CCSD(T)": 4.47}, "agreement": "They agree on its sign, and span 0.20 eV (4% of ωB97M-V's).", "of_which_eV": {"zero-point": -0.12, "spin–orbit": 0.0}, "dissociation_energy_of_MoF2(OH)⁻_into_these_in_ωB97M-V_eV": 5.61}, {"dissociative attachment": "e⁻ + MoF2(OH) → MoF(OH) + F⁻", "eV": {"ωB97M-V": 2.18, "PBE0-D3(BJ)": 2.17, "r²SCAN-D4": 2.25, "B2GP-PLYP-D3(BJ)": 2.14, "CCSD(T)": 2.13}, "agreement": "They agree on its sign, and span 0.12 eV (6% of ωB97M-V's).", "of_which_eV": {"zero-point": -0.07, "spin–orbit": 0.0}, "dissociation_energy_of_MoF2(OH)⁻_into_these_in_ωB97M-V_eV": 3.15}, {"ion pair": "e⁻ + MoF2(OH) → MoF(OH)⁺ + F⁻ + e⁻", "eV": {"ωB97M-V": 10.04, "PBE0-D3(BJ)": 10.07, "r²SCAN-D4": 10.07, "B2GP-PLYP-D3(BJ)": 9.94, "CCSD(T)": 9.97}, "agreement": "They agree on its sign, and span 0.13 eV (1% of ωB97M-V's).", "of_which_eV": {"zero-point": -0.06, "spin–orbit": 0.0}}]}, {"parts": [{"species": "MoF2", "name": "molybdenum difluoride", "spins": {"MoF2": "quintet", "MoF2⁺": "quartet", "MoF2⁻": "sextet"}, "in_ωB97M-V_eV": {"adiabatic ionisation energy": 8.67, "adiabatic electron affinity": 1.29}}, {"species": "OH", "name": "hydroxyl radical", "spins": {"OH": "doublet", "OH⁺": "triplet", "OH⁻": "singlet"}, "in_ωB97M-V_eV": {"adiabatic ionisation energy": 12.98, "adiabatic electron affinity": 1.7}}], "thresholds": [{"bond dissociation energy at 0 K": "MoF2(OH) → MoF2 + OH", "eV": {"ωB97M-V": 4.42, "PBE0-D3(BJ)": 4.34, "r²SCAN-D4": 4.4, "B2GP-PLYP-D3(BJ)": 4.46, "CCSD(T)": 4.45}, "agreement": "They agree on its sign, and span 0.12 eV (3% of ωB97M-V's).", "of_which_eV": {"zero-point": -0.15, "spin–orbit": 0.0}}, {"dissociative ionisation": "e⁻ + MoF2(OH) → MoF2⁺ + OH + 2 e⁻", "eV": {"ωB97M-V": 13.09, "PBE0-D3(BJ)": 13.12, "r²SCAN-D4": 13.29, "B2GP-PLYP-D3(BJ)": 13.21, "CCSD(T)": 13.29}, "agreement": "They agree on its sign, and span 0.20 eV (2% of ωB97M-V's).", "of_which_eV": {"zero-point": -0.13, "spin–orbit": -0.04}, "dissociation_energy_of_MoF2(OH)⁺_into_these_in_ωB97M-V_eV": 4.41}, {"dissociative ionisation": "e⁻ + MoF2(OH) → MoF2 + OH⁺ + 2 e⁻", "eV": {"ωB97M-V": 17.4, "PBE0-D3(BJ)": 17.3, "r²SCAN-D4": 17.39, "B2GP-PLYP-D3(BJ)": 17.39, "CCSD(T)": 17.37}, "agreement": "They agree on its sign, and span 0.10 eV (1% of ωB97M-V's).", "of_which_eV": {"zero-point": -0.19, "spin–orbit": 0.0}, "dissociation_energy_of_MoF2(OH)⁺_into_these_in_ωB97M-V_eV": 8.71}, {"dissociative attachment": "e⁻ + MoF2(OH) → MoF2⁻ + OH", "eV": {"ωB97M-V": 3.14, "PBE0-D3(BJ)": 2.96, "r²SCAN-D4": 3.06, "B2GP-PLYP-D3(BJ)": 3.09, "CCSD(T)": 3.02}, "agreement": "They agree on its sign, and span 0.18 eV (6% of ωB97M-V's).", "of_which_eV": {"zero-point": -0.17, "spin–orbit": 0.0}, "dissociation_energy_of_MoF2(OH)⁻_into_these_in_ωB97M-V_eV": 4.11}, {"dissociative attachment": "e⁻ + MoF2(OH) → MoF2 + OH⁻", "eV": {"ωB97M-V": 2.72, "PBE0-D3(BJ)": 2.77, "r²SCAN-D4": 2.79, "B2GP-PLYP-D3(BJ)": 2.72, "CCSD(T)": 2.67}, "agreement": "They agree on its sign, and span 0.12 eV (4% of ωB97M-V's).", "of_which_eV": {"zero-point": -0.14, "spin–orbit": 0.0}, "dissociation_energy_of_MoF2(OH)⁻_into_these_in_ωB97M-V_eV": 3.69}, {"ion pair": "e⁻ + MoF2(OH) → MoF2⁺ + OH⁻ + e⁻", "eV": {"ωB97M-V": 11.39, "PBE0-D3(BJ)": 11.55, "r²SCAN-D4": 11.67, "B2GP-PLYP-D3(BJ)": 11.47, "CCSD(T)": 11.51}, "agreement": "They agree on its sign, and span 0.28 eV (2% of ωB97M-V's).", "of_which_eV": {"zero-point": -0.13, "spin–orbit": -0.04}}]}], "notes": ["In ωB97M-V the lowest dissociative ionisation here is e⁻ + MoF2(OH) → MoF2⁺ + OH + 2 e⁻, at 13.09 eV. It's the lowest in the other methods too.", "In ωB97M-V the lowest dissociative attachment here is e⁻ + MoF2(OH) → MoF(OH) + F⁻, at 2.18 eV. It's the lowest in the other methods too."]}, "structures": [{"species": "MoF2(OH)", "spin": "quartet", "⟨S²⟩_in_ωB97M-V": 3.76, "spins_relaxed": ["doublet", "quartet"], "electronic_energies_of_other_low_spins_over_this_one_eV": {"doublet": {"ωB97M-V": 0.56, "PBE0-D3(BJ)": 0.63, "r²SCAN-D4": 0.51, "B2GP-PLYP-D3(BJ)": 0.64, "note": "This is a mixture of spins (⟨S²⟩ is 1.53 in ωB97M-V), so the pure doublet's gap may differ much."}}, "starts_relaxed": {"by the learned potential": 50, "by DFT": 10}, "in_ωB97X-D3(BJ)": {"parts": [{"part": "Mo", "count": 1, "Hirshfeld_charge_e": 0.77, "Hirshfeld_spin": 2.73}, {"part": "F", "count": 2, "distances_Å": {"Mo–F": 1.869}, "Hirshfeld_charge_e": -0.29, "Hirshfeld_spin": 0.09}, {"part": "OH", "count": 1, "distances_Å": {"Mo–O": 1.874}, "Hirshfeld_charge_e": -0.19, "Hirshfeld_spin": 0.09}], "angles_degrees": {"F–Mo–F": [122], "F–Mo–O": [119]}, "zero_point_energy_eV": 0.469, "harmonic_wavenumbers_cm⁻¹": "151 165 176 452 660 685 695 727 3849", "atoms_Å": "Mo 0.000 0.000 0.000; F -1.239 1.208 -0.707; F 0.078 -0.368 1.832; O 1.212 -0.838 -1.157; H 2.072 -0.461 -1.375"}}, {"species": "MoF2(OH)⁺", "spin": "triplet", "⟨S²⟩_in_ωB97M-V": 2.01, "spins_relaxed": ["singlet", "triplet", "quintet"], "electronic_energies_of_other_low_spins_over_this_one_eV": {"singlet": {"ωB97M-V": 0.27, "PBE0-D3(BJ)": 0.31, "r²SCAN-D4": 0.26, "B2GP-PLYP-D3(BJ)": 0.31, "note": "This is a mixture of spins (⟨S²⟩ is 0.85 in ωB97M-V), so the pure singlet's gap may differ much. It's probably about twice as large."}}, "starts_relaxed": {"by the learned potential": 48, "by DFT": 15}, "in_ωB97X-D3(BJ)": {"parts": [{"part": "Mo", "count": 1, "Hirshfeld_charge_e": 1.23, "Hirshfeld_spin": 1.84}, {"part": "F", "count": 1, "distances_Å": {"Mo–F": 1.8}, "Hirshfeld_charge_e": -0.15, "Hirshfeld_spin": 0.11}, {"part": "F", "count": 1, "distances_Å": {"Mo–F": 1.793}, "Hirshfeld_charge_e": -0.14, "Hirshfeld_spin": 0.07}, {"part": "OH", "count": 1, "distances_Å": {"Mo–O": 1.759}, "Hirshfeld_charge_e": 0.07, "Hirshfeld_spin": -0.01}], "angles_degrees": {"F–Mo–F": [110], "F–Mo–O": [118, 132]}, "zero_point_energy_eV": 0.462, "harmonic_wavenumbers_cm⁻¹": "98 99 181 326 539 754 782 914 3756", "atoms_Å": "Mo 0.000 0.000 0.000; F -1.578 0.617 -0.607; F 0.002 -0.014 1.793; O 1.220 -0.472 -1.175; H 2.016 -0.786 -1.636"}}, {"species": "MoF2(OH)⁻", "spin": "triplet", "⟨S²⟩_in_ωB97M-V": 2.05, "spins_relaxed": ["singlet", "triplet", "quintet"], "electronic_energies_of_other_low_spins_over_this_one_eV": {"quintet": {"ωB97M-V": 0.06, "PBE0-D3(BJ)": -0.08, "r²SCAN-D4": -0.03, "B2GP-PLYP-D3(BJ)": 0.04}, "singlet": {"ωB97M-V": 0.4, "PBE0-D3(BJ)": 0.4, "r²SCAN-D4": 0.36, "B2GP-PLYP-D3(BJ)": 0.42, "note": "This is a mixture of spins (⟨S²⟩ is 0.98 in ωB97M-V), so the pure singlet's gap may differ much. It's probably about twice as large."}}, "starts_relaxed": {"by the learned potential": 66, "by DFT": 22}, "in_ωB97X-D3(BJ)": {"parts": [{"part": "Mo", "count": 1, "Hirshfeld_charge_e": 0.08, "Hirshfeld_spin": 1.84}, {"part": "F", "count": 2, "distances_Å": {"Mo–F": 1.913}, "Hirshfeld_charge_e": -0.37, "Hirshfeld_spin": 0.06}, {"part": "OH", "count": 1, "distances_Å": {"Mo–O": 1.915}, "Hirshfeld_charge_e": -0.34, "Hirshfeld_spin": 0.04}], "angles_degrees": {"F–Mo–F": [121], "F–Mo–O": [119]}, "zero_point_energy_eV": 0.444, "harmonic_wavenumbers_cm⁻¹": "146 152 162 505 576 603 606 705 3710", "atoms_Å": "Mo 0.000 0.000 0.000; F -1.318 1.268 -0.562; F 0.219 -0.456 1.845; O 1.080 -0.876 -1.317; H 1.870 -0.326 -1.430"}}], "notes_on_the_results": {"doubts": ["The methods disagree on the spin of MoF2(OH)⁻: the quintet is lower in PBE0-D3(BJ) and r²SCAN-D4, by up to 0.08 eV. The relaxed MoF2(OH)⁻ is taken as the triplet in every method.", "In the reference determinant of B2GP-PLYP-D3(BJ), MoF2(OH)⁻ is a mixture of spins (⟨S²⟩ is 2.17, against 2.00 for a pure triplet), which makes B2GP-PLYP-D3(BJ) less sure.", "The methods disagree on the spin of MoF(OH)⁻: the quartet is lower in ωB97M-V, by up to 0.15 eV. The relaxed MoF(OH)⁻ is taken as the sextet in every method.", "The quartet of MoF2⁻ lies too close to its sextet to be sure of its spin.", "In the reference determinant of B2GP-PLYP-D3(BJ), MoF2(OH)⁻ at the neutral's structure is a mixture of spins (⟨S²⟩ is 2.27, against 2.00 for a pure triplet), which makes B2GP-PLYP-D3(BJ) less sure."]}, "run_times": ["search over shapes, conformers and spins, with the learned potential OrbMol-v2, 2 runs (4 to 5 atoms): 20 to 23 s each on 4 vCPUs (AMD EPYC).", "ωB97X-D3(BJ) relaxations of a neutral species, with its vibrations, and its single points in four functionals and with spin–orbit coupling, and its ions at that structure, its Hartree–Fock orbitals and its dipole in small fields, in PySCF, 5 runs (1 to 5 atoms): 14 to 676 s each on 4 vCPUs (AMD EPYC, Intel Xeon).", "CCSD(T) in a quadruple-zeta basis, in PySCF, 6 runs (5 atoms): 263 to 697 s each on 16 vCPUs (AMD EPYC, Intel Xeon).", "search over the ions' shapes, conformers and spins, with the learned potential OrbMol-v2, 3 runs (3 to 5 atoms): 20 to 46 s each on 4 vCPUs (AMD EPYC).", "ωB97X-D3(BJ) relaxations of a cation, with its vibrations, and its single points in four functionals and with spin–orbit coupling, in PySCF, 5 runs (1 to 5 atoms): 10 to 840 s each on 4 vCPUs (AMD EPYC).", "ωB97X-D3(BJ) relaxations of an anion, with its vibrations, and its single points in four functionals and with spin–orbit coupling, in PySCF, 5 runs (1 to 5 atoms): 13 to 1,025 s each on 4 vCPUs (AMD EPYC).", "CCSD(T) in a quadruple-zeta basis, in PySCF, 12 runs (3 to 4 atoms): 82 to 357 s each on 8 vCPUs (AMD EPYC, Intel Xeon).", "CCSD(T) in a quadruple-zeta basis, in PySCF, 6 runs (1 to 2 atoms): 7 to 8 s each on 4 vCPUs (AMD EPYC)."]}